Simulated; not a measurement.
{"formula": "TaNb2VSe8", "space_group": "R3m", "property": "band gap", "method": {"name": "HSE06, without phonons or spin–orbit coupling", "program": "dft", "known_error": "In our tests HSE06 left no gap in two magnets that are measured to have one of about 1 eV or more."}, "notes": ["The calculation keeps the crystal's symmetry, so it could miss a gap that needs orbitals or charges to order, or atoms to pair.", "Spin–orbit coupling, which is left out, can open a gap in a partly filled 4d or 5d shell.", "The remaining notes are on the crystal's structure and ground state.", "Without a U, r²SCAN+rVV10 can turn an insulating sulfide or selenide with moments into a metal, as r²SCAN did GaV₄S₈ in our tests, though most such metals had no gap in HSE06 either.", "r²SCAN+rVV10 can give a metal moments that are too large, or that the real one lacks, and can choose the wrong order."], "caution": "The crystal's structure or ground state is in some doubt; see the notes after the results.", "structure": {"cell": {"a": 3.441, "c": 77.075}, "sites": [["Ta", "3a", 0, 0, 0], ["Nb", "3a", 0, 0, 0.249], ["Nb", "3a", 0, 0, 0.4982], ["V", "3a", 0, 0, 0.7493], ["Se", "3a", 0, 0, 0.0625], ["Se", "3a", 0, 0, 0.1029], ["Se", "3a", 0, 0, 0.3117], ["Se", "3a", 0, 0, 0.355], ["Se", "3a", 0, 0, 0.5606], ["Se", "3a", 0, 0, 0.6042], ["Se", "3a", 0, 0, 0.8098], ["Se", "3a", 0, 0, 0.8533]], "relaxed_in": "r²SCAN+rVV10", "starting_structure": "a calculated one, made by putting other elements into a structure from the Materials Project or the Crystallography Open Database and relaxing it with the learned potential PET-OMat"}, "values": {"band_gap_eV": 0.0}, "ground_state": {"method": "r²SCAN+rVV10", "program": "dft", "energy_above_hull_meV_per_atom": 19, "band_gap_eV": 0.0, "band_gap_with_spin_orbit_eV": 0.0, "magnetic_order": "ferromagnetic", "kind_of_order_is_decided_in_this_method": false}, "notes_on_the_results": {"notes": ["It isn't counted as a half-metal in HSE06: the minority spin has a gap of 0.34 eV, but the Fermi level lies at or beyond its upper edge.", "The remaining notes are on the crystal's structure and ground state.", "The crystal's relaxation moved far from the starting structure.", "The magnetic order is undecided, since the lowest states are too close to rank with confidence."]}, "run_times": {"this_property": ["HSE06 single point with band energies, 2 runs (12 atoms, 64 k-points, bands at 6 k-points, spin-polarised): 2.8 to 3.0 min each on 16 vCPUs.", "PBEsol+U single point, 5 runs (12 atoms, 25 k-points, spin-polarised): 15 to 44 s each on 4 vCPUs (Intel Xeon), summing to 2.3 min.", "PBEsol+U search for the lowest filling of the orbitals (12 atoms, 25 k-points, spin-polarised, light settings): 6.8 min on 4 vCPUs (Intel Xeon 6975P-C).", "PBEsol+U single point (12 atoms, 25 k-points, spin-polarised): 30 s on 4 vCPUs (Intel Xeon Platinum 8175M).", "Together these used 2.2 vCPU-hours."]}}